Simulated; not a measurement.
{"formula": "MgCd2ZnO4", "space_group": "Imma", "property": "point defect", "of": {"defect": "Cd on Zn's site"}, "method": {"name": "r²SCAN supercell at one k-point, searched from several starting structures in PBEsol, corrected for its size, and set against HSE06's band edges", "program": "VASP 6.6.1, with our DFT code for the band edges and the permittivity, and pydefect 0.10.1 for the correction", "known_error": "This sort of defect wasn't checked systematically, but donors' levels deeper than 0.1 eV were 0.4 eV from measured ones on average, and anion vacancies' 0.6 eV; formation energies were 0.5 eV off for Schottky and Frenkel pairs, nearly all in halides, and a like calculation of neutral oxygen vacancies was 0.8 eV off."}, "notes": ["Charges from +2 to −2 were calculated, in a supercell of 96 atoms whose images lie 11.0 Å apart. There, at one mean-value k-point, away from Γ, VASP relaxed 15 defect structures with PBEsol, and then, with r²SCAN, the best at each charge that the defect held. A relaxation stops, often at its first step in the second functional, once it is predicted to gain under 4 meV more in the first or 8 meV in the second, and that gain is counted. One that runs out of steps may have up to 50 meV left. The size correction (after Kumagai and Oba) uses a static permittivity of 17.7 to 18.5 by axis.", "An electron that might trap itself beside it wasn't sought. Only the nearest neighbours are listed, so longer bonds may be left out.", "The remaining notes are on the crystal's structure and ground state.", "The gap of an oxide of Zn, Cd, In or tetravalent Sn in r²SCAN is often half the real one."], "caution": "Some of these results are doubtful; see the notes after them.", "values": {"host_band_gap_eV": 1.92, "stable_charges": [0], "transition_levels": [], "formation_energy_with_fermi_level_at_valence_band_top_eV": {"0": 0.07}, "formation_energy_with_fermi_level_in_mid_gap_eV": 0.07, "growth_for_these_energies": {"favours_the_defect": "most", "chemical_potentials_from_elements_at_0_K_eV": {"Cd": 0.0, "Zn": -0.76}, "in_equilibrium_with": ["the phases into which the crystal would decompose, in its place", "solid CdO from the Materials Project", "solid ZnO from the Materials Project"]}}, "structure": {"cell": {"a": 6.327, "b": 6.345, "c": 8.975}, "sites": [["Mg", "4c", 0.25, 0.25, 0.25], ["Cd", "4a", 0, 0, 0], ["Cd", "4d", 0.25, 0.25, 0.75], ["Zn", "4b", 0, 0, 0.5], ["O", "8h", 0, 0.0206, 0.2577], ["O", "8i", 0.2314, 0.25, 0.4894]], "relaxed_in": "r²SCAN", "starting_structure": "a calculated one from the Alexandria database"}, "ground_state": {"method": "r²SCAN", "program": "our DFT code", "energy_above_hull_meV_per_atom": 77, "magnetic_order": "none"}, "notes_on_the_results": {"notes": ["Aligned by the mean electrostatic potential, HSE06's valence-band top lies 0.81 eV below r²SCAN's, and its conduction-band bottom 0.15 eV above r²SCAN's, whose gap is 0.96 eV with the supercell's settings. Unless it is said below, a deep level stays put while those edges move, so its depth changes by that edge's shift.", "The defect is neutral at every Fermi level, with no level in the gap.", "At a charge of 0, it has 6 O at 2.28 Å, where Zn had 6 O at 2.17 Å.", "These energies put the crystal 77 meV per atom above its competing phases of other formulas, so it is taken as level with them, which narrows the chemical potentials' range or fixes them.", "O₂ is taken as no richer than at 1000 K and 1 bar, and all else is at 0 K. No growth is in equilibrium with so unstable a crystal. Its own atoms' chemical potentials are on average 0.08 eV higher than those that are used, and one element's may be many times that, which would shift the formation energies, but not the levels."]}, "run_times": {"this_property": ["Our DFT code, r²SCAN single point (16 atoms, 4×4×4 k-mesh): 14 s on 4 vCPUs (Intel Xeon Platinum 8488C).", "Our DFT code, HSE06 single point with band energies, 2 runs (16 atoms, 75 k-points): 45 s (bands at 3 k-points) and 59 s (bands at 1 k-point) on 16 vCPUs (AMD EPYC).", "Our DFT code, r²SCAN single point with band energies (16 atoms, 5×5×5 k-mesh, bands at 4 k-points): 6 s on 16 vCPUs (AMD EPYC).", "Our DFT code, r²SCAN DFPT Γ-point phonons, permittivity and Born charges with their ground state (16 atoms, 5×5×5 k-mesh, 7×7×7 k-mesh for the density and further k-points of its own for the field's response): 96 s on 16 vCPUs (AMD EPYC).", "pydefect, finite-size charge corrections, 14 runs: 2 s each on 4 vCPUs, summing to 28 s.", "Its runs, timed or not, include those on the perfect crystal, and any on an element, but not those behind its hull of competing phases."]}}